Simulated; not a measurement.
{"material": "amorphous Al₆₀La₄₀ oxynitride with 44% N", "family": "silicate glasses and oxynitrides", "design": {"base": "Al", "second": "La", "second_percent": 40, "third": null, "third_percent": 0, "fourth": null, "fourth_percent": 0, "nitrogen": 44}, "nominal_atomic_percent": {"Al": 26.91, "La": 17.94, "N": 24.26, "O": 30.88}, "method": "One cell of this glass, which learned potentials quenched from the melt and DFT then relaxed. One cell's values scatter about the glass's. Springs kept the hot anions from pairing. So fast a quench leaves more disorder than a real glass has, and the composition may really crystallise or unmix. VASP then calculated the cells in r²SCAN+rVV10 at one k-point, without spin. A cell counts as relaxed if no force is over 0.15 eV/Å. A learned potential proposes how the ions follow a strain or a field, and directions in which it slides are pinned. That can leave one cell's modulus a fifth too high. The moduli are Voigt's averages, an upper bound. Neighbours are counted within 1.32 times the cation's usual distance to its three nearest anions, and their means are over the cations. The mean bond length averages each kind of bond's median. The formation energy is from the elements' crystals and molecules, whose runs had their own cutoff and k-meshes, with no correction. The electrons' responses are plain r²SCAN's. The spectrum is of independent electrons on a finer mesh, with the empty bands raised by HSE06's shift. Tauc's line is fitted where α is 30,000 to 200,000 per cm, and no gap is given where it ends well below the cells' lowest transitions. The index is at 633 nm, from ε∞ in a finite field, with that spectrum's dispersion.", "check_against_measurements": {"summary": "Against measurements on dense films and bulk glasses of oxides and oxynitrides, this method's mean error, and its root-mean-square error in a change, were: density 1% low and 5% (45 cases); Young's modulus 18% low and 21% (29 cases); index 1% high and 3% (34 cases); dielectric constant κ 3% low and 37% (76 cases); Tauc gap 13% low and 23% (31 cases, and 1 with no value). Over amorphous materials of all sorts, they were 1% high and 2% for 50 bond lengths, and 1% high and 13% for 53 coordination numbers. No formation energy or thermal conductivity was compared.", "properties": {"density": {"bar": "met", "least_change_taken_as_resolved": "12%"}, "Young's modulus": {"bar": "missed, with an error in a change of 21% (23% among films), against a bar of 11% and 64% for predicting no change", "least_change_taken_as_resolved": "26%"}, "refractive index": {"bar": "missed, with an error in a change of 4.1% among films, against a bar of 3.5% and 19% for predicting no change", "least_change_taken_as_resolved": "7%"}, "dielectric constant κ": {"bar": "missed, with an error in a change of 37% (45% among films), against a bar of 15% and 90% for predicting no change", "least_change_taken_as_resolved": "45%"}, "Tauc gap": {"bar": "missed, with an error in a change of 23%, against a bar of 9% and 39% for predicting no change", "least_change_taken_as_resolved": "26%"}, "mean bond length": {"bar": "missed, with an error in a change of 2.7% among films, against a bar of 2% and 22% for predicting no change", "least_change_taken_as_resolved": "4%"}, "mean coordination number": {"bar": "missed, with an error in a change of 13% (15% among films), against a bar of 10% and 69% for predicting no change", "least_change_taken_as_resolved": "17%"}}}, "known_limit": "In the comparison with measurements, five of nine films with much La or Zr had a calculated κ of 1.6 to 1.8 times the measured one, though two of LaLuO₃ had a third too little. So a rise in κ that comes from adding either may not be real.", "atoms_in_the_cell": {"Al": 26, "La": 18, "N": 24, "O": 30}, "density_g_per_cm3": 4.729, "youngs_modulus_gpa": 97.868, "mean_coordination": 4.977, "mean_bond_length_angstrom": 2.202, "formation_energy_ev_per_atom": -2.483, "static_dielectric_constant": 17.774, "refractive_index": 2.103, "tauc_gap_ev": 3.837, "bulk_modulus_gpa": 103.844, "shear_modulus_gpa": 36.438, "electronic_dielectric_constant": 4.239, "hse06_gap_between_levels_at_gamma_ev": 3.575, "failures": [], "structure_from_the_learned_potential": {"cubic_cell_side_angstrom": 11.227, "positions_angstrom": {"Al": [[1.837, 3.568, 10.78], [10.732, 7.598, 2.988], [5.492, 9.364, 5.388], [6.67, 8.572, 9.837], [6.61, 3.435, 2.918], [4.519, 4.895, 3.232], [4.133, 11.125, 8.165], [8.851, 2.933, 4.898], [9.352, 1.551, 7.054], [9.547, 6.414, 9.171], [0.096, 3.402, 7.995], [8.327, 7.102, 0.636], [6.605, 11.184, 7.822], [5.301, 7.419, 1.175], [9.29, 0.999, 3.321], [4.946, 6.666, 9.1], [0.195, 2.938, 4.819], [7.623, 7.369, 7.05], [10.947, 10.386, 2.657], [9.281, 4.771, 6.558], [3.105, 2.199, 3.284], [0.99, 1.725, 1.956], [8.032, 4.236, 11.219], [0.317, 8.71, 11.191], [10.719, 8.044, 6.576], [3.708, 9.041, 10.82]], "La": [[0.987, 0.332, 6.054], [3.373, 3.041, 7.798], [1.218, 5.586, 5.319], [1.494, 6.439, 9.018], [4.885, 6.312, 5.933], [9.355, 9.891, 8.952], [1.638, 0.544, 9.947], [5.754, 0.879, 10.595], [3.183, 10.189, 3.362], [7.116, 10.014, 2.091], [10.759, 4.579, 2.024], [2.344, 6.916, 1.676], [5.638, 1.569, 5.272], [9.483, 1.426, 11.05], [4.965, 4.078, 0.254], [8.782, 9.864, 5.403], [6.777, 3.781, 8.224], [7.872, 6.503, 3.761]], "N": [[9.522, 6.617, 2.023], [7.768, 2.19, 3.625], [10.358, 5.065, 8.044], [6.934, 7.654, 1.858], [3.72, 10.582, 9.887], [8.29, 5.861, 10.426], [4.709, 3.057, 2.851], [1.147, 3.264, 6.383], [0.32, 8.832, 1.822], [5.38, 1.385, 8.106], [1.336, 2.973, 3.317], [9.252, 7.782, 7.748], [8.427, 3.091, 6.654], [6.853, 10.304, 9.358], [10.616, 0.909, 2.02], [5.083, 7.791, 10.545], [4.419, 5.906, 1.705], [6.9, 8.198, 5.561], [10.155, 1.499, 5.046], [10.683, 1.629, 8.364], [9.111, 10.349, 3.219], [10.045, 4.399, 4.728], [8.186, 0.158, 7.042], [7.028, 2.918, 10.366]], "O": [[11.152, 10.289, 10.489], [0.778, 6.344, 3.204], [10.832, 7.452, 10.073], [10.264, 7.788, 4.792], [3.645, 6.755, 7.918], [7.753, 5.711, 6.468], [4.933, 4.94, 9.34], [1.443, 3.926, 9.104], [7.606, 0.469, 0.724], [7.114, 4.352, 1.531], [4.074, 8.89, 1.428], [3.432, 1.111, 4.685], [5.185, 10.349, 6.875], [0.984, 7.235, 6.911], [4.038, 8.535, 4.88], [2.6, 0.655, 7.727], [0.962, 10.483, 3.991], [5.804, 10.635, 4.152], [10.835, 9.805, 6.798], [2.6, 0.941, 2.034], [6.163, 4.917, 3.996], [2.069, 8.243, 10.778], [3.337, 2.648, 10.445], [8.2, 8.565, 10.795], [1.642, 5.094, 0.377], [4.971, 3.879, 6.481], [6.423, 7.393, 8.366], [3.377, 5.537, 4.401], [0.856, 2.317, 0.262], [9.576, 3.534, 0.439]]}}, "structure_relaxed_by_dft": {"cubic_cell_side_angstrom": 11.216, "positions_angstrom": {"Al": [[1.843, 3.564, 10.755], [10.737, 7.597, 2.99], [5.487, 9.353, 5.369], [6.668, 8.536, 9.813], [6.602, 3.421, 2.916], [4.512, 4.875, 3.235], [4.115, 11.105, 8.143], [8.84, 2.926, 4.881], [9.315, 1.547, 7.037], [9.525, 6.412, 9.146], [0.075, 3.397, 7.987], [8.338, 7.093, 0.622], [6.58, 11.146, 7.802], [5.314, 7.425, 1.179], [9.275, 0.99, 3.311], [4.917, 6.65, 9.085], [0.187, 2.947, 4.807], [7.607, 7.358, 7.029], [10.946, 10.373, 2.657], [9.262, 4.766, 6.528], [3.101, 2.21, 3.3], [0.993, 1.729, 1.966], [8.025, 4.243, 0.01], [0.319, 8.696, 11.189], [10.702, 8.048, 6.582], [3.708, 9.026, 10.813]], "La": [[0.97, 0.367, 6.067], [3.362, 3.044, 7.786], [1.193, 5.594, 5.338], [1.487, 6.421, 9.028], [4.888, 6.303, 5.923], [9.346, 9.883, 8.939], [1.643, 0.54, 9.96], [5.762, 0.887, 10.558], [3.183, 10.198, 3.38], [7.104, 10.007, 2.098], [10.784, 4.579, 1.997], [2.37, 6.909, 1.698], [5.662, 1.605, 5.311], [9.496, 1.419, 11.054], [4.963, 4.082, 0.26], [8.759, 9.841, 5.383], [6.795, 3.817, 8.233], [7.875, 6.458, 3.73]], "N": [[9.547, 6.614, 2.002], [7.756, 2.172, 3.616], [10.327, 5.057, 8.02], [6.962, 7.652, 1.839], [3.701, 10.566, 9.871], [8.277, 5.847, 10.406], [4.712, 3.044, 2.834], [1.123, 3.264, 6.383], [0.338, 8.825, 1.827], [5.367, 1.364, 8.084], [1.334, 2.979, 3.32], [9.227, 7.779, 7.733], [8.401, 3.09, 6.636], [6.846, 10.272, 9.336], [10.612, 0.908, 2.019], [5.077, 7.772, 10.532], [4.445, 5.913, 1.726], [6.89, 8.179, 5.537], [10.135, 1.507, 5.031], [10.639, 1.622, 8.357], [9.108, 10.328, 3.203], [10.027, 4.396, 4.709], [8.135, 0.167, 6.988], [6.975, 2.95, 10.392]], "O": [[11.139, 10.283, 10.489], [0.793, 6.354, 3.215], [10.815, 7.454, 10.062], [10.264, 7.777, 4.797], [3.608, 6.683, 7.901], [7.737, 5.705, 6.449], [4.905, 4.923, 9.339], [1.418, 3.921, 9.094], [7.617, 0.454, 0.697], [7.154, 4.382, 1.571], [4.097, 8.905, 1.428], [3.432, 1.136, 4.707], [5.16, 10.312, 6.863], [0.965, 7.235, 6.933], [4.035, 8.518, 4.855], [2.581, 0.659, 7.737], [0.962, 10.488, 3.994], [5.808, 10.628, 4.153], [10.816, 9.808, 6.809], [2.604, 0.95, 2.04], [6.15, 4.89, 4.011], [2.066, 8.231, 10.779], [3.33, 2.641, 10.416], [8.207, 8.54, 10.754], [1.702, 5.103, 0.348], [5.001, 3.852, 6.495], [6.388, 7.354, 8.328], [3.368, 5.504, 4.405], [0.853, 2.345, 0.285], [9.564, 3.531, 0.44]]}}, "run_times": ["melt and quench on the learned potential PET-MAD-S 1.6 (with VASP's single points, to correct its pressure), 6 runs (96 to 98 atoms): 2,959 to 7,155 s each on 4 vCPUs (AMD EPYC, Intel Xeon).", "r²SCAN+rVV10 relaxation in VASP, 6 runs (96 to 98 atoms): 508 to 1,151 s each on 16 vCPUs (AMD EPYC, Intel Xeon).", "r²SCAN response to a field in VASP, 4 runs (96 to 98 atoms): 2,121 to 3,427 s each on 16 vCPUs (AMD EPYC).", "r²SCAN+rVV10 force constants in VASP, 4 runs (96 to 98 atoms): 994 to 1,428 s each on 16 vCPUs (AMD EPYC).", "r²SCAN+rVV10 elastic constants in VASP, 6 runs (96 to 98 atoms): 945 to 1,803 s each on 16 vCPUs (AMD EPYC, Intel Xeon).", "HSE06 levels in VASP, 4 runs (96 to 98 atoms): 234 to 393 s each on 16 vCPUs (AMD EPYC, Intel Xeon).", "r²SCAN optical spectrum in VASP, 4 runs (96 to 98 atoms): 562 to 1,190 s each on 16 vCPUs (AMD EPYC, Intel Xeon)."]}